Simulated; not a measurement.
{"formula": "BaSrNi2O6", "space_group": "P-6m2", "property": "effective masses", "method": {"name": "r²SCAN+U without spin–orbit coupling or phonons, as the bare bands' conductivity masses, averaged over each edge's carriers at 300 K", "program": "The DFT code and BoltzTraP2 26.3.1"}, "notes": ["A carrier's mass is the harmonic mean over directions.", "The distance to the next band is the least at one k-point, among the states within 0.1 eV of the edge.", "Coordinates of k are in the reciprocal axes of the conventional cell.", "The remaining notes are on the crystal's structure and ground state.", "In a compound of low-spin Fe, Co or Ni without moments, the gap in r²SCAN+U can be too wide as well as too narrow."], "caution": "Some of these results are doubtful; see the notes after them.", "structure": {"cell": {"a": 5.527, "c": 4.759}, "sites": [["Ba", "1a", 0, 0, 0], ["Sr", "1d", "1/3", "2/3", 0.5], ["Ni", "2i", "2/3", "1/3", 0.2498], ["O", "3j", 0.5162, 0.4838, 0], ["O", "3k", 0.8164, 0.1836, 0.5]], "relaxed_in": "r²SCAN+U (U = 2.4 eV on Ni)", "starting_structure": "a calculated one, made by putting other elements into a structure from the Materials Project or the Crystallography Open Database and relaxing it with the learned potential PET-OMat"}, "values": {"electron_mass_mₑ": 2.0, "electron_masses_by_direction_mₑ": {"in the ab plane": 2.5, "along c": 1.4}, "electron_density_of_states_mass_mₑ": 5.9, "effective_density_of_conduction_states_at_300_K_per_cm3": 3.6e+20, "conduction_bottom_at": "near k = (0.5, 0, 0.37)", "distance_to_the_next_conduction_band_eV": 0.04, "hole_mass_mₑ": 4.4, "hole_masses_by_direction_mₑ": {"in the ab plane": 4.5, "along c": 4.2}, "hole_density_of_states_mass_mₑ": 6.6, "effective_density_of_valence_states_at_300_K_per_cm3": 4.2e+20, "valence_top_at": "near k = (0.08, 0, 0)", "distance_to_the_next_valence_band_eV": 0.0}, "ground_state": {"method": "r²SCAN+U", "program": "dft", "energy_above_hull_meV_per_atom": 21, "magnetic_order": "none"}, "notes_on_the_results": {"on_the_method": {"known_error": "We have no test on bands as narrow as its holes', whose masses depend strongly on the functional and the U, and whose real carriers often hop as small polarons."}}, "run_times": {"this_property": ["r²SCAN+U single point with band energies (10 atoms, 392 k-points, bands at 50 k-points): 18 s on 4 vCPUs (AMD EPYC).", "r²SCAN+U single point with band energies, 4 runs (10 atoms, 392 k-points): from 10 s (bands at 173 k-points) to 13 s (bands at 320 k-points) on 16 vCPUs, summing to 47 s.", "BoltzTraP2, band interpolation and Boltzmann transport (10 atoms, 9 bands, 427 irreducible k-points): 14 s on 4 vCPUs (AMD EPYC).", "Together these used 15 vCPU-minutes."]}}